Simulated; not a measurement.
{"formula": "LaMgMnSi2", "space_group": "I-4m2", "property": "plasma frequency and Fermi velocity", "method": {"name": "r²SCAN", "program": "The DFT code and BoltzTraP2 26.3.1", "known_error": "In our tests on 28 metals, its plasma frequencies missed the measured ones by 13% in the median and were mostly too high, most of all in the magnets Fe and FeSn, at 1.7 and 2.6 times the measured."}, "notes": ["BoltzTraP2 interpolated the bands from 187 irreducible k-points. The sums over the Fermi surface are at 300 K, without spin–orbit coupling. The plasma frequency is Drude's, unscreened. All electrons are taken to have one mean free path λ, which isn't calculated. Correlations that make electrons heavier are left out.", "These are the figures of the magnetic order that is given, and can change much with that order.", "The remaining notes are on the crystal's structure and ground state.", "r²SCAN can give a metal moments that are too large, or that the real one lacks, and can choose the wrong order."], "values": {"plasma_frequency_eV": 3.18, "rms_fermi_velocity_1e5_m_per_s": 5.28, "resistivity_times_mean_free_path_1e-16_ohm_m2": 27.4, "lowest_plasma_frequency_eV": 2.94, "highest_plasma_frequency_eV": 3.59, "resistivity_times_mean_free_path_along_best_axis_1e-16_ohm_m2": 19.6, "resistivity_times_mean_free_path_along_worst_axis_1e-16_ohm_m2": 34.1, "spin_polarisation_of_current_percent": 5}, "structure": {"cell": {"a": 4.26, "c": 10.998}, "sites": [["La", "2a", 0, 0, 0], ["Mg", "2c", 0, 0.5, 0.25], ["Mn", "2d", 0, 0.5, 0.75], ["Si", "4e", 0, 0, 0.3889]], "relaxed_in": "r²SCAN", "starting_structure": "a calculated one from the Open Quantum Materials Database"}, "ground_state": {"method": "r²SCAN", "program": "dft", "energy_above_hull_meV_per_atom": 21, "magnetic_order": "ferromagnetic"}, "notes_on_the_results": {"notes": ["The plasma frequency is 2.94 eV in the ab plane and 3.59 along c, with a root mean square of 3.18.", "The resistivity times λ is 34.1 × 10⁻¹⁶ Ω m² in the ab plane and 19.6 along c, with a harmonic mean of 27.4.", "The mean plasma frequency is 2.30 eV for the majority spin and 2.19 eV for the minority spin, which add in squares. In these sums the two spins have 0.10 and 0.17 states per eV and atom, with root-mean-square velocities of 6.31 and 4.59 × 10⁵ m/s. With one relaxation time, the current's spin polarisation is 5%, in favour of the majority spin."]}, "run_times": {"this_property": ["r²SCAN single point with band energies (5 atoms, 864 k-points, bands at 89 k-points, spin-polarised): 31 s on 4 vCPUs (Intel Xeon).", "r²SCAN single point with band energies, 2 runs (5 atoms, 864 k-points, spin-polarised): 7 s (bands at 187 k-points) and 20 s (bands at 320 k-points) on 16 vCPUs (AMD EPYC).", "BoltzTraP2, band interpolation and Boltzmann transport, 2 runs (5 atoms, 6 bands): 8 s (89 irreducible k-points) and 8 s (187 irreducible k-points) on 4 vCPUs (Intel Xeon).", "Together these used 10 vCPU-minutes."]}}